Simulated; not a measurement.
{"formula": "Sc2Se2S", "space_group": "C2/m", "property": "vacancy", "of": {"defect": "Se vacancy", "charge": 0}, "method": {"name": "r²SCAN supercell, relaxed in a fixed cell", "program": "dft", "known_error": "In 25 pure metals the vacancy's energy was 0.3 eV from the measured one on average and up to 1.1 eV off, and five vacancies other than O's in compounds with a gap were 0.2 to 1.1 eV too low; no alloy or metallic compound was checked, and of magnetic compounds only two oxides, whose O vacancies were 0.3 and 0.9 eV too high."}, "notes": ["It is in a supercell of 60 atoms that repeats every 11.5 Å.", "In the compound the chemical potential of Se is at most its element's, and wherever it is lower, the vacancy costs less by as much.", "This functional tends to spread electrons that may really be localised, with a distortion and a deep level, and no starting structure was made to localise a single one.", "Only the neutral defect was calculated, though in a crystal with a gap a charged one may cost less."], "caution": "Some of these results are doubtful; see the notes after them.", "values": {"formation_energy_with_its_atom_put_in_its_element_eV": 3.56, "the_same_with_no_atom_moved_eV": 4.13, "element_as": "trigonal Se (space group P3_121)", "change_of_net_moment_muB": 0.0}, "structure": {"cell": {"a": 6.524, "b": 11.458, "c": 6.487, "beta": 107.19}, "sites": [["Sc", "2a", 0, 0, 0], ["Sc", "2d", 0, 0.5, 0.5], ["Sc", "4g", 0, 0.3376, 0], ["Se", "8j", 0.2422, 0.164, 0.252], ["S", "4i", 0.2746, 0, 0.7685]], "relaxed_in": "r²SCAN", "starting_structure": "a calculated one, made by putting other elements into a structure from the Materials Project or the Crystallography Open Database and relaxing it with the learned potential PET-OMat"}, "ground_state": {"method": "r²SCAN", "program": "dft", "energy_above_hull_meV_per_atom": 8, "magnetic_order": "none"}, "notes_on_the_results": {"notes": ["Relaxing moves the nearest atoms: 4 Sc by 0.28 Å outwards on average.", "The crystal's gap in r²SCAN is 1.01 eV, and the vacancy leaves 2.0 electrons in the conduction band or near it. Electrons or holes crowd the band of so small a cell, and an estimate of that, 0.45 eV, has been taken off the energy. Even so, the vacancy's energy can lie 0.5 eV from a lone one's.", "A learned potential (PET-OMat) gave DFT its first guess, and found no other low minimum by pushing the atoms around this vacancy. From the undistorted crystal, DFT reached the same energy.", "The remaining notes are on the crystal's structure and ground state.", "At its size, the gap in r²SCAN is typically 20 to 40% too narrow, by our tests, and can be under half the real one."]}, "run_times": {"this_property": ["The learned potential PET-OMat, relaxations of a supercell with a vacancy (59 atoms, 1 defect position): 20 s on 16 vCPUs (Intel Xeon).", "r²SCAN relaxation in a fixed cell, 3 runs (6 k-points): from 44 s (60 atoms, 5 steps) to 2.4 min (59 atoms, 8 steps) on 16 vCPUs (Intel Xeon), summing to 4.4 min.", "r²SCAN single point, 6 runs (59 atoms): from 27 s (15 k-points) to 94 s (6 k-points, spin-polarised) on 16 vCPUs, summing to 5.4 min.", "r²SCAN single point, 2 runs (10 atoms): 9 s (36 k-points) and 31 s (90 k-points) on 4 vCPUs (Intel Xeon).", "Together these used 2.7 vCPU-hours.", "Its runs, timed or not, include those on the perfect crystal, but not any shared ones behind its element's energy."]}}